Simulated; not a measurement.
{"formula": "Rb3Tl3AgCl8", "space_group": "C2/m", "property": "refractive index and optical absorption", "method": {"name": "r²SCAN+rVV10 by independent particles, moved to HSE06's gap, without excitons, local fields, phonons or spin–orbit coupling", "program": "dft", "known_error": "We have no test on magnets, and in our tests on 54 other crystals with direct gaps over 1.2 eV, it missed the refractive index measured below the gap by 3% on average."}, "notes": ["The onsets share the error of HSE06's gap. We have no test on such magnets, and in our tests on 44 magnetic insulators of 3d metals HSE06 missed the measured gap by 0.7 eV on average.", "The remaining notes are on the crystal's structure and ground state.", "Without a U, the gap in r²SCAN+rVV10 of a compound with moments on an open d shell can be several times too narrow.", "r²SCAN+rVV10 can choose the wrong magnetic order, or give one to a crystal that really has none."], "caution": "Some of these results are doubtful; see the notes after them.", "structure": {"cell": {"a": 15.444, "b": 9.037, "c": 8.997, "beta": 124.72}, "sites": [["Rb", "2a", 0, 0, 0], ["Rb", "4f", 0.25, 0.25, 0.5], ["Tl", "2d", 0, 0.5, 0.5], ["Tl", "4e", 0.25, 0.25, 0], ["Ag", "2b", 0, 0.5, 0], ["Cl", "4i", 0.251, 0, 0.2481], ["Cl", "4i", 0.3065, 0, 0.8087], ["Cl", "8j", 0.0021, 0.2864, 0.7836]], "relaxed_in": "r²SCAN+rVV10", "starting_structure": "a calculated one from the Alexandria database"}, "values": {"refractive_index_at_long_wavelengths": 1.85, "electronic_permittivity": 3.44, "refractive_index_at_589_nm": 1.97, "refractive_index_at_589_nm_by_polarisation": {"along b": 1.91, "at 60° from c": 1.95, "at 25° from a": 2.08}, "birefringence_at_long_wavelengths": 0.092, "birefringence_at_589_nm": 0.168, "abbe_number": null, "onset_of_direct_absorption_at_1_per_μm_eV": 0.99, "onset_above_band_gap_eV": 0.03, "onset_of_direct_absorption_at_10_per_μm_eV": 3.5, "direct_absorption_at_589_nm_per_μm": 2.3, "efficiency_of_an_ideal_solar_cell_0.5_μm_thick_by_direct_absorption_percent": 16.2}, "ground_state": {"method": "r²SCAN+rVV10", "program": "dft", "energy_above_hull_meV_per_atom": 99, "magnetic_order": "antiferromagnetic"}, "notes_on_the_results": {"notes": ["Every transition is moved up by 0.62 eV, which makes the least direct gap 0.98 eV, as in HSE06. That is also its band gap, to within 0.02 eV.", "The transition across r²SCAN+rVV10's least direct gap is weak: its Kane energy 2|p|²/m is 0.01 eV, as a mean over polarisations. The first transition at that point whose mean Kane energy is 1 eV or more lies 2.55 eV higher.", "Some polarisation reaches 1 per μm at 0.98 eV, and each has done so by 1.31 eV. But they don't all reach it at once until 2.22 eV.", "Up to 8 eV, the mean ε₂, smoothed by 0.1 eV, has peaks of 0.61 at 1.1 eV, 0.87 at 2.3 eV, 2.2 at 3.6 eV and 4.1 at 7.3 eV.", "Light of 589 nm lies above the direct gap, so the index there is the real part of a complex one, which we haven't tested and which can change fast with the wavelength. The mean index doesn't rise from 656 nm to 486, where it is 1.92 and 1.82, so it has no Abbe number.", "Sunlight (AM1.5G) offers 50.3 mA/cm² above the band gap of 0.96 eV, of which a film 500 nm thick on a mirror, with no reflection at its front, absorbs 26.8. With only the radiative loss of a perfect absorber with that gap, a film's efficiency would be 16.2%. That is as uncertain as the absorption near the edge.", "The shift exceeds the gap that it corrects, so the strength of the absorption near the edge is uncertain. Where that absorption is strong, the index is uncertain too, even at long wavelengths. In a magnet one shift for all transitions is crude, and those within an ion's own shell, which colour many such crystals, are missing. If p, d or f levels of Tl form a band edge, spin–orbit coupling mixes them, which can brighten a weak or forbidden transition, though not one that parity forbids, and can shrink the spread between polarisations.", "The remaining notes are on the crystal's structure and ground state.", "The spins lie 8.9 Å or more apart and hardly couple, so they would be paramagnetic at all but the lowest temperatures.", "The ground state's band edges weren't searched for again with spin–orbit coupling, so its gap with that may be too wide."]}, "run_times": {"this_property": ["HSE06 single point with band energies, 2 runs (30 atoms, 6 k-points, bands at 6 k-points, spin-polarised): 79 to 80 s each on 32 vCPUs (Intel Xeon).", "PBEsol+U single point, 2 runs (30 atoms, 4 k-points, spin-polarised): 20 to 25 s each on 4 vCPUs (Intel Xeon).", "PBEsol+U search for the lowest filling of the orbitals (30 atoms, 4 k-points, spin-polarised, light settings): 36 s on 4 vCPUs (Intel Xeon).", "r²SCAN+rVV10 single point with independent-particle optics (30 atoms, 36 k-points, 18-point k-mesh for the optics, 317 bands, k·p interpolation between the k-points, spin-polarised): 6.8 min on 16 vCPUs (Intel Xeon).", "r²SCAN+rVV10 single point with independent-particle optics (30 atoms, 36 k-points, 1 k-point for the optics, 40 empty bands, spin-polarised): 92 s on 16 vCPUs (Intel Xeon).", "Together these used 3.7 vCPU-hours."]}}